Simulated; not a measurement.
{"formula": "YO", "space_group": "Fddd", "property": "plasma frequency and Fermi velocity", "method": {"name": "r²SCAN", "program": "The DFT code and BoltzTraP2 26.3.1", "known_error": "In our tests on 28 metals, its plasma frequencies missed the measured ones by 13% in the median and were mostly too high, most of all in the magnets Fe and FeSn, at 1.7 and 2.6 times the measured."}, "notes": ["BoltzTraP2 interpolated the bands from 593 irreducible k-points. The sums over the Fermi surface are at 300 K, without spin–orbit coupling. The plasma frequency is Drude's, unscreened. All electrons are taken to have one mean free path λ, which isn't calculated. Correlations that make electrons heavier are left out."], "caution": "Some of these results are doubtful; see the notes after them.", "values": {"plasma_frequency_eV": 1.24, "rms_fermi_velocity_1e5_m_per_s": 3.02, "resistivity_times_mean_free_path_1e-16_ohm_m2": 104, "lowest_plasma_frequency_eV": 0.85, "highest_plasma_frequency_eV": 1.63, "resistivity_times_mean_free_path_along_best_axis_1e-16_ohm_m2": 68.3, "resistivity_times_mean_free_path_along_worst_axis_1e-16_ohm_m2": 188}, "structure": {"origin_choice": 2, "cell": {"a": 7.453, "b": 8.406, "c": 10.344}, "sites": [["Y", "16f", 0.125, 0.3338, 0.125], ["O", "16g", 0.125, 0.125, 0.2593]], "relaxed_in": "r²SCAN", "starting_structure": "a calculated one from the Alexandria database"}, "ground_state": {"method": "r²SCAN", "program": "dft", "energy_above_hull_meV_per_atom": 76, "magnetic_order": "none"}, "notes_on_the_results": {"notes": ["The plasma frequency is 1.63 eV along c, 1.13 along a and 0.85 along b, with a root mean square of 1.24. On their own k-mesh, these sums have 0.13 states per eV and atom at the Fermi level.", "The resistivity times λ is 68.3 × 10⁻¹⁶ Ω m² along c, 113 along a and 188 along b, with a harmonic mean of 104.", "In this method it has few carriers, whose number rests on a slight overlap of the bands, so these figures are only rough.", "The remaining notes are on the crystal's structure and ground state.", "The ground state's bands, in r²SCAN, touch or overlap only slightly, and that functional can close a real gap."]}, "run_times": {"this_property": ["r²SCAN single point with band energies (8 atoms, 288 k-points, bands at 106 k-points): 17 s on 4 vCPUs (AMD EPYC).", "r²SCAN single point with band energies, 4 runs (8 atoms, 288 k-points): from 9 s (bands at 254 k-points) to 10 s (bands at 593 k-points) on 16 vCPUs (AMD EPYC), summing to 37 s.", "BoltzTraP2, band interpolation and Boltzmann transport, 3 runs (8 atoms, 3 bands): from 2 s (106 irreducible k-points) to 3 s (593 irreducible k-points) on 4 vCPUs (Intel Xeon), summing to 8 s.", "Together these used 12 vCPU-minutes."]}}